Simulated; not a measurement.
{"formula": "CuFeO2", "space_group": "P6_3/mmc", "property": "electric field gradients and quadrupole couplings", "method": {"name": "r²SCAN+U (U = 2.5 eV on Fe)", "program": "dft", "known_error": "In our tests on 74 crystals, none a known magnet or with a U, 83 quadrupole couplings lay typically 10% from the measured ones, but small ones can be far off, and in four salts with nearly degenerate d orbitals Fe's Mössbauer splittings were mostly 1.6 to 3 times too large."}, "notes": ["The gradients are for atoms at rest. Vzz is the tensor's principal value of largest size. A coupling is the size of eQVzz/h, for the isotope's tabulated quadrupole moment Q (Stone, IAEA, INDC(NDS)-0833, 2021).", "The remaining notes are on the crystal's structure and ground state.", "r²SCAN binds monovalent Cu in oxides too weakly against divalent Cu and the metal, by about 0.1 eV for each Cu atom in our test against measurement. So it makes Cu₂O unstable against CuO and Cu, though the real one is stable.", "In our tests on oxides, the gap in r²SCAN with a U missed measured ones by 0.5 eV on average, and was about as often too wide as too narrow.", "r²SCAN+U can choose the wrong magnetic order, or give one to a crystal that really has none."], "caution": "The crystal's structure or ground state is in some doubt; see the notes after the results.", "structure": {"cell": {"a": 3.04, "c": 11.422}, "sites": [["Cu", "2c", "1/3", "2/3", 0.25], ["Fe", "2a", 0, 0, 0], ["O", "4f", "1/3", "2/3", 0.0901]], "relaxed_in": "r²SCAN+U (U = 2.5 eV on Fe)", "starting_structure": "a measured one from the Crystallography Open Database"}, "values": {"sites": {"Cu": {"Vzz_1e21_V_per_m2": -8.28, "asymmetry": 0.01, "Vzz_axis": "along c (towards a neighbouring O)", "isotope": "63Cu", "quadrupole_coupling_size_MHz": 44.0, "highest_NQR_line_MHz": 22.0}, "Fe": {"Vzz_1e21_V_per_m2": 3.19, "asymmetry": 0.03}, "O": {"Vzz_1e21_V_per_m2": 3.04, "asymmetry": 0.03, "isotope": "17O", "quadrupole_coupling_size_MHz": 1.88, "highest_NQR_line_MHz": 0.564}}}, "ground_state": {"method": "r²SCAN+U", "program": "dft", "energy_above_hull_meV_per_atom": 12, "magnetic_order": "antiferromagnetic"}, "notes_on_the_results": {"notes": ["By Löwdin's projections, Cu's d orbitals hold 9.63 electrons, and dxy + dx²−y² − (dxz + dyz)/2 − dz² is +0.31, with z along the axis of Vzz. These counts move charge from anions to cations, so they compare only between sites with like neighbours, and to about 0.03 electron. A positive imbalance makes Vzz more positive, but uneven p orbitals, which aren't counted, often outweigh it.", "The gradients are those of the magnetic state, whose order, uneven filling of the orbitals or slight distortion can give a site a gradient or an asymmetry that the structure's symmetry forbids. Where it makes a site's atoms differ, the largest is given. Vzz runs from +2.78 to +3.04 at O. An NQR line leaves out the hyperfine field of that order, which would split it.", "The remaining notes are on the crystal's structure and ground state.", "In its magnetic order, a distortion strains the crystal by up to 0.2%, which is averaged out in the structure that is given."]}, "run_times": {"this_property": ["r²SCAN+U single point with electric field gradients (32 atoms, 144 k-points, spin-polarised): 38 s on 16 vCPUs (AMD EPYC).", "r²SCAN+U single point (32 atoms, 144 k-points, spin-polarised): 56 s on 16 vCPUs (AMD EPYC).", "Together these used 25 vCPU-minutes."]}}